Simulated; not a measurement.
{"conductor": "Zr (hcp)", "boundary": "(10-13)[1-210] symmetric tilt boundary", "disorientation_deg": 63, "series": ["The resistance of grain boundaries in Zr (hcp): symmetric tilt about [1-210]", "The resistance of grain boundaries in Zr (hcp): twins by 180° about the boundary's normal", "The resistance of the (10-13)[1-210] symmetric tilt boundary in hcp conductors"], "method": "Landauer transmission at zero bias between two semi-infinite perfect crystals, from plane-wave PAW DFT in our DFT code, in r²SCAN, PBEsol and LAK (the meta-GGA of Lebeda, Aschebrock and Kümmel), all on one structure. The junction's potential comes from a slab of 66 atoms, with about 15 Å or more of each crystal, k-points that span 38 Å or more, a Gaussian smearing of 0.1 eV and no search for lower electronic states. Each crystal's potential comes from a bulk run of its own. The plane waves fade out smoothly around 300 eV in r²SCAN, 300 eV in PBEsol and 570 eV in LAK. The conductance per area, G, is averaged over the electrons' energies at 300 K, with the atoms at rest, and is summed over 1,283 inequivalent k-points in r²SCAN, which the program refined. With G₁ and G₂ the perfect crystals' ballistic conductances, the specific resistance is 1/G − (1/G₁ + 1/G₂)/2, a formula that takes the arriving electrons' directions to be randomised. 1 fΩ m² is 10⁻¹⁵ Ω m². In r²SCAN, PBEsol and LAK we left out the program's second self-consistent run, at 300 K and on refined k-points.", "structure_found_by": "The clean boundary is flat, ordered and at 0 K. 4,246 trials on interatomic potentials, ranked by the learned potential PET-MAD, proposed its forms. r²SCAN relaxed the best in a periodic bicrystal, whose boundaries are about 13 Å apart, and this is the lowest that ended soundly, or the simplest that ties with it. It was then set between two perfect crystals at r²SCAN's lattice, which were held at the offset of that bicrystal's grains, and r²SCAN relaxed the 19 Å between them again, in a slab with about 7 Å or more of each.", "tests": "On 15 ordered grain boundaries in 11 conductors, 25 Å of each crystal in the slab changed the resistance by at most 0.5%. Relaxing a region about 10 Å thicker around each of those boundaries changed its resistance by at most 2%. As a second code, SIESTA with TBtrans repeated 200 of our smaller ordered boundaries in PBEsol, on the same structures and by the same formula. Of those, 95 had a guest, and 183 were drawn at random. It gave no result on 2 more. Our DFT code's whole resistance differed from SIESTA's by a median 1.3%, and by at most 20%.", "lab_check": "This method missed its lab check. As a share of what measured polycrystals show for each boundary crossed, which is itself uncertain by up to twofold, the median resistance of clean coincidence boundaries was about 90% in Al, 20% in Cu and 20% in Ni. Against less certain measurements it was about 50% in Au and 80% in Mo. Aluminium's coherent twin resisted 9 times as much as in its one measurement, in each of two programs. Earlier studies by this method missed too, as real boundaries in bulk metals resisted more than the calculated ones.", "results": {"r²SCAN": {"specific_resistance_fOhm_m2": 2.75, "conductance_per_fOhm_m2": 0.2224, "perfect_crystal's_ballistic_conductance_per_fOhm_m2": 0.572, "percent_of_channels_reflected": 61.1, "program's_estimate_of_the_k_sum's_error_in_the_conductance_percent": 0.7}, "PBEsol": {"specific_resistance_fOhm_m2": 2.41, "conductance_per_fOhm_m2": 0.2474, "perfect_crystal's_ballistic_conductance_per_fOhm_m2": 0.613, "percent_of_channels_reflected": 59.7, "program's_estimate_of_the_k_sum's_error_in_the_conductance_percent": 0.7}, "LAK": {"specific_resistance_fOhm_m2": 3.21, "conductance_per_fOhm_m2": 0.1977, "perfect_crystal's_ballistic_conductance_per_fOhm_m2": 0.541, "percent_of_channels_reflected": 63.4, "program's_estimate_of_the_k_sum's_error_in_the_conductance_percent": 0.7}}, "range_across_methods_as_percent_of_their_mean": 28.6, "resistivity_that_one_such_boundary_across_a_line_every_10_nm_would_add_uOhm_cm": {"r²SCAN": 27.5, "PBEsol": 24.1, "LAK": 32.1}, "copper_calculated_likewise": {"boundary": "Σ5 (210)[001] symmetric tilt boundary", "specific_resistance_fOhm_m2": {"r²SCAN": 0.142, "PBEsol": 0.14, "LAK": 0.146}, "this_boundary's_over_that": {"r²SCAN": 19, "PBEsol": 17, "LAK": 22}}, "the_boundary": {"about": "In r²SCAN, for the clean boundary in the periodic bicrystal. A bond joins atoms within 3.9 Å. An atom is disturbed if its neighbours lie, as a root mean square, over a tenth of the shortest bond from their places in either grain.", "lattice_constants_A": [3.245, 3.245, 5.154], "energy_J_m2": 0.324, "excess_volume_A3_per_A2": 0.0, "repeat's_area_A2": 32.1, "the_boundary's_plane_is": "a glide plane", "disturbed_atoms_per_nm2": 18.7, "net_bonds_missing_per_nm2": -3.1, "shortest_distances_A": {"bicrystal": {"Zr–Zr": 2.96}, "bulk": {"Zr–Zr": 3.19}}}, "its_electrons": {"method": "r²SCAN", "percent_reflected_at_0.15_eV_below_the_Fermi_level_at_it_and_0.15_eV_above": [68, 61, 56]}, "structure": {"repeat_in_the_plane_A": [[3.2451, 0.0, 0.0], [1.6225, 9.8816, 0.0]], "lower_crystal": {"fills_the_heights_below_A": 3.666, "vectors_A": [[-3.2451, 0.0, 0.0], [1.6225, -9.8816, 0.0], [-1.6225, 2.3978, 1.4658]], "atoms_A": [["Zr", 2.028, 8.882, 5.987], ["Zr", 3.651, 11.026, 4.277]]}, "atoms_between_A": [["Zr", 2.022, 1.14, 4.284], ["Zr", 3.655, 6.477, 4.528], ["Zr", 3.647, 3.547, 5.735], ["Zr", 2.014, 8.875, 5.986], ["Zr", 2.051, 5.944, 7.218], ["Zr", 2.031, 1.38, 7.443], ["Zr", 3.61, 8.325, 8.675], ["Zr", 3.695, 3.779, 8.911], ["Zr", 0.418, 0.863, 10.128], ["Zr", 1.876, 6.151, 10.387], ["Zr", 2.223, 3.295, 11.627], ["Zr", 3.649, 8.567, 11.782], ["Zr", 3.181, 5.995, 13.164], ["Zr", 0.747, 1.054, 13.225], ["Zr", 1.215, 3.626, 14.607], ["Zr", 1.412, 8.236, 14.762], ["Zr", 2.687, 1.21, 16.002], ["Zr", 2.852, 5.804, 16.261], ["Zr", 2.884, 8.719, 17.478], ["Zr", 1.176, 3.384, 17.715], ["Zr", 1.22, 6.321, 18.946], ["Zr", 2.862, 1.003, 19.172], ["Zr", 2.825, 3.935, 20.404], ["Zr", 2.835, 8.488, 20.654], ["Zr", 1.221, 1.536, 21.862], ["Zr", 1.211, 6.081, 22.106]], "upper_crystal": {"fills_the_heights_above_A": 22.724, "vectors_A": [[3.2451, 0.0, 0.0], [-1.6225, 9.8816, 0.0], [1.6225, -2.3978, 1.4658]], "atoms_A": [["Zr", 2.839, 0.999, 19.181], ["Zr", 1.217, -1.144, 17.471]]}}, "run_times": ["r²SCAN relaxation between two leads, in our DFT code (46 atoms): 89 s on 16 vCPUs (AMD EPYC).", "r²SCAN transmission in our DFT code (66 atoms): 1,395 s on 16 vCPUs (AMD EPYC).", "PBEsol transmission in our DFT code (66 atoms): 2,337 s on 16 vCPUs (Intel Xeon).", "LAK transmission in our DFT code (66 atoms): 1,867 s on 16 vCPUs (Intel Xeon)."]}